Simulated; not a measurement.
{"formula": "IrPt3Sb8", "space_group": "R-3", "property": "electric field gradients and quadrupole couplings", "method": {"name": "r²SCAN", "program": "dft", "known_error": "These runs use's own PAW data, which differ from the ground state's."}, "notes": ["The gradients are for atoms at rest. Vzz is the tensor's principal value of largest size. A coupling is the size of eQVzz/h, for the isotope's tabulated quadrupole moment Q (Stone, IAEA, INDC(NDS)-0833, 2021). A site's number counts its element's sites in the structure's order.", "Spin–orbit coupling is left out, which can move the gradients at and beside Ir, Pt and Sb. In our tests it moved some heavy elements' by next to nothing, and Bi's in Bi₂Se₃ by over half.", "We haven't compared a gradient at Pt with measurement, so the known error doesn't cover it."], "caution": "Some of these results are doubtful; see the notes after them.", "structure": {"cell": {"a": 9.166, "c": 11.264}, "sites": [["Ir", "3a", 0, 0, 0], ["Pt", "9e", 0.5, 0, 0], ["Sb", "6c", 0, 0, 0.3753], ["Sb", "18f", 0.0006, 0.2463, 0.8763]], "relaxed_in": "r²SCAN", "starting_structure": "a guess, made by putting other elements into another crystal's structure, and relaxing or resizing it with learned potentials"}, "values": {"sites": {"Ir": {"Vzz_1e21_V_per_m2": -6.2, "asymmetry": 0.0, "Vzz_axis": "along c", "isotope": "191Ir", "quadrupole_coupling_size_MHz": 122, "highest_NQR_line_MHz": 61.2}, "Pt": {"Vzz_1e21_V_per_m2": -5.14, "asymmetry": 0.36}, "Sb1": {"Vzz_1e21_V_per_m2": 5.52, "asymmetry": 0.0, "isotope": "121Sb", "quadrupole_coupling_size_MHz": 72.5, "highest_NQR_line_MHz": 21.7}, "Sb2": {"Vzz_1e21_V_per_m2": -10.7, "asymmetry": 0.33, "isotope": "121Sb", "quadrupole_coupling_size_MHz": 141, "highest_NQR_line_MHz": 41.3}}}, "ground_state": {"method": "r²SCAN", "program": "dft", "energy_above_hull_meV_per_atom": 20, "magnetic_order": "none"}, "notes_on_the_results": {"notes": ["By Löwdin's projections in the DFT code, Ir's d orbitals hold 8.19 electrons, and dxy + dx²−y² − (dxz + dyz)/2 − dz² is −0.12, with z along the axis of Vzz. These counts move charge from anions to cations, so they compare only between sites with like neighbours, and to about 0.03 electron. A positive imbalance makes Vzz more positive, but uneven p orbitals, which aren't counted, often outweigh it.", "The gradient at Pt is what is left of large parts that cancel.", "The gradient at Ir is less sure than the known error says.", "At Pt, Sb1 and Sb2, a coarser mesh of k-points may change the gradient by up to a quarter, or by 0.04 × 10²¹ V/m² where it is small."]}, "run_times": {"this_property": ["r²SCAN single point with electric field gradients (12 atoms, 686 k-points): 77 s on 4 vCPUs (Intel Xeon).", "r²SCAN single point with electric field gradients on a coarser k-mesh as a check (12 atoms, 432 k-points): 77 s on 4 vCPUs (Intel Xeon).", "r²SCAN single point (12 atoms, 432 k-points): 17 s on 16 vCPUs (AMD EPYC).", "Together these used 15 vCPU-minutes."]}}